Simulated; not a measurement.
{"formula": "RhPt12In3", "space_group": "P4/mmm", "property": "Bader charges", "method": {"name": "r²SCAN, with Bader's analysis of the density", "program": "our DFT code", "known_error": "In our tests on over 100 crystals, our DFT code's and VASP's mean charges of an element differed by 0.01 e in the median, and by about 0.3 e at most, in perchlorates, where our DFT code's match a calculation with all the electrons."}, "notes": ["Sites are numbered by element in the order of the structure's list, and are given only where an element's atoms differ by 0.05 e or more.", "A Bader charge is not an oxidation state: in a salt it's usually smaller, and in an alloy it also counts how the atoms share the space.", "Our own script averages the atoms' charges, and gives any maximum of the density on a bond between two like atoms of a non-metal or metalloid to those atoms.", "Electrons between the atoms, as in an electride, count as an atom's unless the density has a maximum there.", "The values leave out spin–orbit coupling.", "The remaining notes are on the crystal's structure and ground state.", "The magnetic orders were compared without spin–orbit coupling, which is strong on Rh, and can change which is lowest.", "r²SCAN can give a metal moments that are too large, or that the real one lacks, and can choose the wrong order."], "caution": "The crystal's structure or ground state is in some doubt; see the notes after the results.", "structure": {"cell": {"a": 3.997, "c": 15.909}, "sites": [["Rh", "1a", 0, 0, 0], ["Pt", "1c", 0.5, 0.5, 0], ["Pt", "1d", 0.5, 0.5, 0.5], ["Pt", "2h", 0.5, 0.5, 0.246], ["Pt", "4i", 0, 0.5, 0.1198], ["Pt", "4i", 0, 0.5, 0.3733], ["In", "1b", 0, 0, 0.5], ["In", "2g", 0, 0, 0.2478]], "relaxed_in": "r²SCAN", "starting_structure": "a calculated one from the Alexandria database"}, "values": {"mean_charges_e": {"Rh": 0.34, "Pt": -0.32, "In": 1.15}, "charges_of_unlike_sites_e": {"Pt1": -0.11, "Pt2": -0.39, "Pt3": -0.39, "Pt4": -0.24, "Pt5": -0.38}, "mean_basin_volumes_Å3": {"Rh": 13.5, "Pt": 16.9, "In": 12.7}}, "ground_state": {"method": "r²SCAN", "program": "our DFT code", "energy_above_hull_meV_per_atom": 10, "magnetic_order": "ferromagnetic", "kind_of_order_is_decided_in_this_method": false}, "notes_on_the_results": {"notes": ["The remaining notes are on the crystal's structure and ground state.", "The magnetic order is undecided, since the lowest states are too close to rank with confidence."]}, "run_times": {"this_property": ["Our DFT code, r²SCAN single point with Bader charges (16 atoms, 1,152 k-points, spin-polarised): 95 s on 16 vCPUs (AMD EPYC)."]}}